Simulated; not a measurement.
{"formula": "Ti5Mn4Rh", "space_group": "P4/mmm", "property": "magnetic moments under pressure", "method": {"name": "r²SCAN, from cells of slightly less and more volume with the shape and atoms relaxed, at 0 K", "program": "dft", "known_error": "In our tests of r²SCAN on three strongly magnetic metals, the net moment's fall with pressure was within 12% of the measured one in two of them, but three times too small in YFe₂, and in 29 crystals whose d ln m/d ln V was 1 or more, another meta-GGA found no magnetic order in half, and typically differed by a factor of two in the rest."}, "notes": ["The remaining notes are on the crystal's structure and ground state.", "r²SCAN can give a metal moments that are too large, or that the real one lacks, and can choose the wrong order."], "caution": "Some of these results are doubtful; see the notes after them.", "values": {"log_moment_slope_with_log_volume": 5.37, "hydrostatic_bulk_modulus_GPa": 123}, "structure": {"cell": {"a": 3.01, "c": 15.162}, "sites": [["Ti", "1a", 0, 0, 0], ["Ti", "2g", 0, 0, 0.204], ["Ti", "2g", 0, 0, 0.3931], ["Mn", "2h", 0.5, 0.5, 0.0998], ["Mn", "2h", 0.5, 0.5, 0.3001], ["Rh", "1d", 0.5, 0.5, 0.5]], "relaxed_in": "r²SCAN", "starting_structure": "a calculated one from the Open Quantum Materials Database"}, "ground_state": {"method": "r²SCAN", "program": "dft", "energy_above_hull_meV_per_atom": 4, "magnetic_order": "antiferromagnetic", "kind_of_order_is_decided_in_this_method": false}, "notes_on_the_results": {"notes": ["With 2% less and more volume (steps of 0.02 in ln V), and the shape and atoms relaxed, in the same magnetic order, the pressure changes by +2.60 and −2.31 GPa, which is a bulk modulus of 123 GPa. Each 1% of volume changes a by 0.31% and c by 0.38%.", "The integral of the spin density's size, which is 0.95 μB per atom, changes by −10.56% when squeezed and by +10.93% when stretched, so d ln m/d ln V is 5.37.", "Its elastic constants didn't settle whether the structure is mechanically stable, and these results are for it with its symmetry kept.", "The remaining notes are on the crystal's structure and ground state.", "The magnetic order is undecided, since the lowest states are too close to rank with confidence."]}, "run_times": {"this_property": ["r²SCAN relaxation in a fixed cell, 5 runs (20 atoms, 324 k-points, spin-polarised): from 91 s (3 steps) to 2.8 min (5 steps) on 16 vCPUs (AMD EPYC), summing to 9.7 min."]}}